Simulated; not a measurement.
{"property": "adsorption energy", "adsorbate": "Cr(CO)6", "adsorbate_name": "hexacarbonylchromium", "adsorbate_formula": "C6CrO6", "surface": "a free monolayer of MoS₂", "series": ["Adsorption of the metal carbonyls on a free monolayer of MoS₂, changing the metal"], "definition": "The energy of the slab with one adsorbate, less those of the relaxed clean slab and the free adsorbate, so that a negative one means binding. It has no zero-point, thermal or spin–orbit term.", "method": "Plane-wave PAW DFT, with a dipole correction and Gaussian smearing of 0.01 eV, extrapolated to none. r²SCAN+rVV10 relaxed the slabs at a cutoff of 570 eV with a shifted 2×2 mesh. rev-vdW-DF2, RPBE-D3, HSE06-D3 and ωB97M-V are self-consistent single points on those structures, at 510 eV (570 for ωB97M-V). D3 is the dftd3 library's, with zero damping for RPBE and Becke–Johnson damping for HSE06. The free adsorbate is in a box, at Γ, relaxed from a conformer that the learned potential OrbMol chose. The DFT code's cutoffs are the middle of a smooth edge, and its single points have its search for lower electronic states. The slab's runs have no spin, and that with the adsorbate was tested for a magnetic state.", "slab": "The sheet has the bulk crystal's lattice, and one atom is held so that it can't drift. Its cell has 32 S and 16 Mo, and one adsorbate on one side, which is 0.72 per nm².", "search": "The learned potential PET-MAD with D3 and another learned potential proposed poses from 240 starts and 54 further moves. DFT took a few steps in 10 trials, and went on to relax 4. The search was for the whole molecule, and didn't look for its reactions, whose products may lie much lower. Starts were put in contact, so a barrier may lie between the gas and a structure here.", "known_errors": "Against 9 measured energies of hydrocarbons, N₂ and CO on graphite or graphene, r²SCAN+rVV10 passed our check. It missed them by 0.01 eV on average (3% of their mean), and changes between like cases by 0.02 eV (7%). The other methods' errors in the energies were 6% in rev-vdW-DF2 and 6% in RPBE-D3. None of those adsorbates had Cr, so this case counts as unchecked. In 76 adsorptions of molecules on silicon and, less often, its oxide and nitride, mostly weak ones, the mean differences from our values corrected to CCSD(T) were 8% (0.05 eV) for r²SCAN+rVV10, 10% for rev-vdW-DF2, 12% for ωB97M-V, 15% for RPBE-D3 and 17% for HSE06-D3. In 70 random cases, two searches that were at least as thorough as this one differed by over 0.05 eV in five (by up to 1.2 eV, or about 50%), and in a sixth only one of them found a minimum with the molecule whole. So a lower structure is missed in a few per cent or more. In 25 cases, 1.3 to 2 times the area moved the energy by 0.02 eV on average (1%), and 0.19 at most. In 27 cases on nine crystalline faces, a slab half as thick again moved it by 0.01 eV on average (1%) and 0.08 at most, but on rutile TiO₂(110) the thickness moved it by up to 0.3 eV (12%).", "adsorption_energy_eV": {"r²SCAN+rVV10": -0.35, "rev-vdW-DF2": -0.32, "RPBE-D3": -0.4, "HSE06-D3": -0.54, "ωB97M-V": -0.42}, "agreement": "The 5 functionals agree on the sign. They span 0.22 eV, or 63% of r²SCAN+rVV10's value.", "in_r²SCAN+rVV10": {"geometry": {"about": "A bond here is a distance within 0.4 Å of the sum of two covalent radii, or 0.3 Å with H.", "binding": "No atom of it is within bonding distance of the surface, and it has no ordinary hydrogen bond.", "pair_that_comes_nearest_to_a_bond_ang": {"adsorbate O to surface S": 3.4}, "height_of_its_lowest_O_over_the_outermost_S_ang": 3.01, "largest_move_in_the_slab_but_for_H_ang": {"Mo": 0.01}, "shortest_distance_to_its_periodic_images_ang": 8.32}, "parts_of_the_energy_eV": {"straining_the_slab": 0.0, "straining_the_adsorbate": 0.0, "joining_the_two_in_those_shapes": -0.35}, "rVV10's_term_within_the_whole_eV": -0.3, "bader_charges_e": {"net_on_the_adsorbate's_atoms": -0.02}, "dipole_of_the_free_adsorbate_debye": 0.0, "shift_of_the_vacuum_level_on_adsorption_eV": -0.02, "structure": {"about": "In Å, from the slab's nearest atom, with z along the outward normal.", "cell_ang": [[12.693, 0.0, 0.0], [-6.346, 10.992, 0.0], [0.0, 0.0, 24.0]], "adsorbate": ["Cr -1.58 -2.72 4.70", "C -2.93 -1.94 3.63", "O -3.76 -1.47 3.01", "C -1.58 -1.18 5.80", "O -1.58 -0.25 6.46", "C -0.24 -3.49 5.80", "O 0.57 -3.95 6.47", "C -0.23 -1.94 3.63", "O 0.60 -1.46 3.01", "C -2.91 -3.49 5.80", "O -3.72 -3.96 6.47", "C -1.58 -4.29 3.63", "O -1.58 -5.24 3.01"], "nearest_atoms_of_the_slab": ["S 0.00 0.00 0.00", "S -3.17 0.00 0.00", "S 0.01 -5.50 0.00", "S -3.17 -5.50 0.00", "S -4.76 -2.76 0.00", "S 1.59 -2.76 0.00", "S -1.58 -2.75 0.01", "S 3.18 0.00 0.00", "S -6.34 0.00 0.00", "S -1.58 -8.25 0.00"]}}, "orbital_levels_from_the_vacuum_eV": {"about": "A thin slab's edges differ from a thick crystal's, and may be those of either face. An empty level within 1.2 eV of the vacuum is left out.", "r²SCAN+rVV10": {"clean_slab_over_the_whole_zone": {"highest_filled": -6.16, "lowest_empty": -4.4}, "free_adsorbate": {"highest_filled": -6.6, "lowest_empty": -2.26}, "clean_slab_on_the_mesh": {"highest_filled": -6.19, "lowest_empty": -4.34}, "with_the_adsorbate_on_the_mesh": {"highest_filled": -6.16, "lowest_empty": -4.31, "shares_of_those_on_the_adsorbate": [0.01, 0.0]}}, "HSE06": {"clean_slab_over_the_whole_zone": {"highest_filled": -6.38, "lowest_empty": -4.23}, "free_adsorbate": {"highest_filled": -7.08, "lowest_empty": -1.84}, "clean_slab_on_the_mesh": {"highest_filled": -6.44, "lowest_empty": -4.16}, "with_the_adsorbate_on_the_mesh": {"highest_filled": -6.43, "lowest_empty": -4.15, "shares_of_those_on_the_adsorbate": [0.0, 0.0]}}}, "runs_below": "They are those on the slab with its adsorbate, and any that ran out of memory. The references' had like inputs, and are left out with their warnings. The first steps were stopped after six on purpose, which the DFT code can call a failure.", "run_times": ["relaxations with a learned potential, and not DFT (61 atoms): 36 s on one shared H100.", "search for poses with the learned potential PET-MAD-S 1.6.0 and D3 (61 atoms): 472 s on 16 vCPUs (Intel Xeon).", "r²SCAN+rVV10 first steps from several poses in the DFT code, 3 runs (61 atoms): 427 to 666 s each on 8 vCPUs (AMD EPYC, Intel Xeon).", "r²SCAN+rVV10 relaxation, 4 runs (61 atoms): 44 to 444 s each on 8 vCPUs (AMD EPYC).", "r²SCAN+rVV10 single point, 2 runs (61 atoms): 1,011 to 1,185 s each on 8 vCPUs (AMD EPYC, Intel Xeon).", "rev-vdW-DF2 and RPBE single points (61 atoms): 140 s on 8 vCPUs (Intel Xeon).", "HSE06 single point (61 atoms): 2,120 s on 8 vCPUs (Intel Xeon).", "run in the DFT code that needed more memory: 2,401 s on 8 vCPUs (AMD EPYC).", "ωB97M-V single point (61 atoms): 4,855 s on 16 vCPUs (Intel Xeon)."]}